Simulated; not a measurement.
{"defect": "Al in place of Hf", "place": "3.3 Å from the electrode's outer plane at interface 1, in the monoclinic HfO₂", "stack": "monoclinic HfO₂(010) between TiN(001) electrodes with 3.7 more O per nm²", "series": ["Al in place of the oxide's cation, in a stack of monoclinic HfO₂(010) between TiN(001) electrodes with 3.7 more O per nm², by its depth", "Impurities in place of the oxide's cation at interface 1, in a stack of monoclinic HfO₂(010) between TiN(001) electrodes with 3.7 more O per nm², by the element", "Al in place of the oxide's cation at the interface, for monoclinic HfO₂ between electrodes, by the electrode"], "model": "The clean cell has 296 atoms and an area of 107 Å², with sides of 10.6 and 10.7 Å. It repeats the electrode and the oxide with no vacuum, so it's a shorted capacitor with two interfaces, whose outer planes of metal are 21.8 Å apart. The electrode is 5 atomic planes of rock-salt TiN(001). It's strained by +2.5% and −3.0% in the plane, to fit the oxide, which has r²SCAN's lattice. The oxide has 4 O atoms beyond its formula for each interface. From interface 1 to 2, its planes of 8 cations have 12, 16, 16, 16, 16, 16, 16 and 12 O atoms before, between and after them. The learned potential PET-MAD annealed its faces from 2200 K, with springs that kept the electrode whole and the layers from mixing. r²SCAN took the lowest of 3 such stacks, tried 14 local disturbances on it (none of the last round lowered it by over 0.06 eV), and relaxed its atoms and period. It is one model, and a real interface has many structures. ", "method": "Plane-wave PAW DFT, with waves that fade out about a cutoff of 510 eV and end at 561, a shifted 2×2×1 k-mesh and 0.2 eV of Gaussian smearing, extrapolated to none. The meta-GGA r²SCAN relaxed all the atoms. The screened hybrid HSE06, the meta-GGA LAK and the GGA PBEsol are single points on its structures. Each functional's last run had a search for lower electronic states, and a free spin unless a note says otherwise. A hybrid gives the oxide the widest gap of these, and is the least suited to the metal. The learned potential PET-MAD relaxed 13 starts at this site. r²SCAN relaxed 3 of the resulting forms. Before r²SCAN's lowest form was chosen, another learned potential relaxed 64 distortions of the best so far, and r²SCAN relaxed 2 of the new forms that it gave. The lattice is the clean stack's. Every formation energy includes r²SCAN's step to a 4×4×1 mesh, which is −0.03 eV. The oxide's band edges are its bulk's in the same functional, lined up by the potential at its inner atoms. The cell is neutral, so any charge on the defect comes from the electrodes, whose Fermi level sets it. Every value is for this cell's 9.4 × 10¹³ defects per cm², with no correction to a lone defect. Inside the oxide that density favours smaller charges, lowers a positive defect's levels and raises a negative one's. No value has vibrations or temperature.", "known_errors": "Against 10 measured barriers for electrons, in stacks with stoichiometric interfaces, HSE06 was 1.34 eV off on average (42% of their size), mostly too low. That failed our check, as it did no better between like cases than predicting no change. Against 8 measured barriers for electrons, in stacks with oxidised interfaces, HSE06 was 0.80 eV off on average (25% of their size), mostly too low. That failed our check, as it did no better between like cases than predicting no change. A defect's shift of the barrier had the measured sign in 9 of 9 cases in HSE06, as a median over sites, though 7 of those medians were under 0.1 eV. No formation energy or size of a shift was checked. Where this model's barriers differ from a real gate's, a defect inside the oxide can take another charge there, and its energy differs by about its charge times that. In r²SCAN, doubling the cell's area (at one k-point) lowered the formation energies of charged defects inside the oxide by 0.07 to 0.21 eV in HfO₂ (four cases, averaging 3.5% of their mean size) and by 0.4 to 0.5 eV in SiO₂ (three, 23%). It moved two in amorphous Al₂O₃ by −0.1 and +0.7 eV, the second of which had rebuilt the small cell's glass, and two at an interface by up to 0.06 eV. A harder search, from other random starts, agreed within 0.02 eV in 22 of 23 sampled cases, and lowered one O vacancy in a glass by 1.4 eV (23%). Both used only PET-MAD. Further starts from another learned potential lowered 5 of 50 cases by over 0.1 eV, by a median of 0.4 eV (19%) and up to 4.8, and the method says whether this case had those. No search annealed, so a lower form can still be missed, above all in a glass.", "notes": ["The barrier's shift is this form's, and not the defect's in general. In r²SCAN another form is 0.03 eV higher, and at this cell's density shifts it by +0.16 eV instead of +0.00."], "conventions": "A formation energy exchanges atoms with fcc Al and hcp Hf. A solid element has its r²SCAN structure and no spin, and a hybrid's energy for a metal is a doubtful zero. Edges and peaks count from the Fermi level, and the near atoms' places from the defect, with z rising through the oxide from interface 1 to 2. The barrier runs from the Fermi level to the oxide's conduction edge. The bands' shift fades towards a far electrode because the two are shorted. The barrier's shift follows that of the bands back to the nearer interface, and a positive one raises the electrode's effective work function. A peak is one in the density of Kohn–Sham states on the oxide's atoms near the defect, between −5 and +2.8 eV, and isn't a charge transition level. An orbital of both spins that lay wholly on those atoms would count as two states.", "the_site_in_the_clean_stack_in_r²SCAN": [{"atom": "Hf131", "bonds_angstrom": ["O 1.95", "O 2.01", "O 2.12", "O 2.17", "O 2.19", "O 2.25"], "bader_charge": 2.72}], "formation_energy_eV": {"HSE06": 1.49, "LAK": 1.47, "r²SCAN": 1.59, "PBEsol": 1.7}, "electron_barrier_of_the_clean_interface_eV": {"HSE06": 1.96, "LAK": 1.81, "r²SCAN": 1.71, "PBEsol": 1.47}, "shift_of_that_barrier_eV": {"HSE06": 0.02, "LAK": 0.0, "r²SCAN": 0.0, "PBEsol": -0.01}, "agreement_of_the_functionals": {"formation_energy": "the same sign in all, with a spread of 0.23 eV, or 15% of its mean size", "shift_of_the_barrier": "within 0.02 eV of zero in all, with a spread of 0.03 eV"}, "relaxed_structure": {"r²SCAN": {"bonds_angstrom": {"Al297": {"O121": 1.8, "O139": 1.84, "O143": 1.88, "O147": 1.92, "O126": 1.98}}, "largest_move_of_a_host_atom_angstrom": {"within 5 Å": 0.32, "beyond": 0.09}, "near_atoms_angstrom": {"Al297": [0.0, 0.0, 0.0], "O121": [1.12, -0.62, -1.27], "O139": [-0.24, -1.63, 0.81], "O143": [1.27, 0.96, 1.0], "O147": [-1.34, 0.74, 1.17], "O126": [-0.75, 1.4, -1.19], "O127": [-1.26, -2.17, -1.51], "Hf153": [0.02, 2.19, 2.26], "O151": [2.46, -1.61, 1.35], "Hf134": [-2.53, 2.12, -0.2], "Ti104": [1.19, -0.8, -3.0], "Hf135": [-1.84, -2.92, 0.18], "O122": [-3.29, 0.22, -1.21], "Hf133": [2.73, 2.27, 0.06], "Ti115": [-0.6, 1.6, -3.11], "N98": [-0.91, -0.35, -3.43], "O138": [-1.13, 3.23, 0.99]}}}, "other_minima_without_the_electronic_search": {"r²SCAN": [{"eV_higher": 0.31, "bonded_to": "four O"}]}, "electrons": {"HSE06": {"oxide_edges_nearest_the_defect_in_the_clean_stack_eV": {"valence": -3.72, "conduction": 1.96}, "those_edges_as_the_layer_of_defects_shifts_them_eV": {"valence": -3.72, "conduction": 1.96}, "peaks_that_it_adds_in_that_gap": "none found", "bader_electrons_gained_by_the_electrode": -0.4, "bader_charges": {"Al297": 2.58, "O121": -1.29, "O139": -1.45, "O143": -1.5, "O147": -1.48, "O126": -1.42}, "their_changes_from_the_clean_stack": {"O121": -0.06, "O139": -0.11, "O143": -0.09, "O147": -0.07, "O126": -0.04}, "spin_on_the_near_atoms_muB": 0.0, "shift_of_the_oxide's_bands_eV_by_distance_from_that_interface": {"5 Å": 0.0, "8 Å": 0.01, "11 Å": 0.0, "15 Å": 0.0, "18 Å": -0.01}}, "LAK": {"oxide_edges_nearest_the_defect_in_the_clean_stack_eV": {"valence": -2.99, "conduction": 1.81}, "those_edges_as_the_layer_of_defects_shifts_them_eV": {"valence": -3.0, "conduction": 1.8}, "peaks_that_it_adds_in_that_gap": "none found", "bader_electrons_gained_by_the_electrode": -0.39, "bader_charges": {"Al297": 2.6, "O121": -1.29, "O139": -1.46, "O143": -1.5, "O147": -1.48, "O126": -1.42}, "their_changes_from_the_clean_stack": {"O121": -0.06, "O139": -0.11, "O143": -0.09, "O147": -0.07, "O126": -0.04}, "spin_on_the_near_atoms_muB": 0.0, "shift_of_the_oxide's_bands_eV_by_distance_from_that_interface": {"5 Å": -0.01, "8 Å": 0.0, "11 Å": -0.01, "15 Å": -0.01, "18 Å": -0.01}}, "r²SCAN": {"oxide_edges_nearest_the_defect_in_the_clean_stack_eV": {"valence": -2.87, "conduction": 1.71}, "those_edges_as_the_layer_of_defects_shifts_them_eV": {"valence": -2.89, "conduction": 1.7}, "peaks_that_it_adds_in_that_gap": "none found", "bader_electrons_gained_by_the_electrode": -0.38, "bader_charges": {"Al297": 2.59, "O121": -1.27, "O139": -1.44, "O143": -1.49, "O147": -1.46, "O126": -1.4}, "their_changes_from_the_clean_stack": {"O121": -0.07, "O139": -0.11, "O143": -0.1, "O147": -0.08, "O126": -0.04}, "spin_on_the_near_atoms_muB": 0.0, "shift_of_the_oxide's_bands_eV_by_distance_from_that_interface": {"5 Å": -0.01, "8 Å": 0.0, "11 Å": -0.01, "15 Å": -0.01, "18 Å": -0.01}}, "PBEsol": {"oxide_edges_nearest_the_defect_in_the_clean_stack_eV": {"valence": -2.5, "conduction": 1.47}, "those_edges_as_the_layer_of_defects_shifts_them_eV": {"valence": -2.52, "conduction": 1.46}, "peaks_that_it_adds_in_that_gap": "none found", "bader_electrons_gained_by_the_electrode": -0.35, "bader_charges": {"Al297": 2.54, "O121": -1.22, "O139": -1.39, "O143": -1.43, "O147": -1.41, "O126": -1.34}, "their_changes_from_the_clean_stack": {"O121": -0.08, "O139": -0.12, "O143": -0.1, "O147": -0.08, "O126": -0.05}, "spin_on_the_near_atoms_muB": 0.0, "shift_of_the_oxide's_bands_eV_by_distance_from_that_interface": {"5 Å": -0.02, "8 Å": -0.01, "11 Å": -0.01, "15 Å": -0.01, "18 Å": -0.01}}}, "run_times": ["search of the defect's forms with the learned potential PET-MAD (296 atoms): 209 s on 16 vCPUs (AMD EPYC).", "relaxation with r²SCAN, 6 runs (296 atoms): 136 to 1,571 s each on 16 vCPUs (AMD EPYC, Intel Xeon).", "single point with r²SCAN, 4 runs (296 atoms): 256 to 1,687 s each on 32 vCPUs (AMD EPYC, Intel Xeon).", "relaxations with a learned potential, and not DFT (296 atoms): 20 s on one shared H100.", "single point with HSE06 (296 atoms): 221 s on one H100.", "single point with HSE06 (296 atoms): 225 s on one H200.", "single point with LAK, 2 runs (296 atoms): 731 to 1,706 s each on 32 vCPUs (AMD EPYC, Intel Xeon).", "single point with PBEsol, 2 runs (296 atoms): 474 to 745 s each on 32 vCPUs (AMD EPYC, Intel Xeon)."]}